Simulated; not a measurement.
{"step": "H2O* + F* → HF* + OH*", "face": "Cu(111)", "about": "Part of a network of reactions for the thermal atomic layer deposition of Cu on itself. The slab was cut from the crystal at rev-vdW-DF2's lattice (a = 3.608 Å), and is 6.2 Å thick, with its lowest 50% of atoms held. In rev-vdW-DF2's tests of this slab with Cl, CO and an adatom, a finer k-mesh than the energies' moved an energy of adsorption by up to 0.02 eV (1.4%), a wider cell (where the site was the same) by 0.03 eV (2.2%), and more held layers by 0.04 eV (3.0%), where the percentages are of those energies' mean size.", "method": "Plane-wave PAW DFT in our DFT code. rev-vdW-DF2 made the structures and vibrations, from starts that learned potentials proposed, and r²SCAN+rVV10, optB88-vdW and RPBE are single points on those structures. optB88-vdW is close kin to rev-vdW-DF2, so their agreement shows little, and RPBE has no dispersion, so it binds large fragments too weakly. A star marks what is adsorbed. Each fragment is alone in its cell on a clean face, where a film that grows is crowded and rough. Energies are electronic, with no zero-point energy unless they say so. The slab is Cu64, with its lowest 32 atoms held, in a cell of 0.90 nm² by 22.5 Å, with a dipole correction. Its k-mesh is 2×2 shifted for structures and 4×4 shifted for energies, which are extrapolated from a Gaussian smearing of 0.2 eV. Each energy had a search for lower electronic states. rev-vdW-DF2's also tested for a magnet, and the other methods have spin only where it found one. Wavenumbers are with the slab held still, so by the reduced mass the stretch of a bond to one of its atoms is too low, by up to about half where that atom is much the lighter. Reactants and products are each at their lowest found, and apart, from runs that aren't among those timed here. Atoms count as bonded within 1.22 times the sum of their covalent radii plus 0.1 Å, and hollows of different stacking aren't told apart.", "search": "The learned potential PET-MAD began 18 scans and 40 guesses with the bonds half made, and refined the lowest, which it also tried at 24 other places. Another learned potential climbed from 32 copies of the lowest tops. DFT tried 3 of the lowest paths, and a lower one may exist. Moves between sites and conformers are taken to be faster than the step. One calculator jumped between all these structures, which is the likely cause of any warning on its trajectory's energy.", "known_errors": ["Against 15 barriers of small molecules on Ru, Rh, Ir and NiAl, derived from measurements (three are those of functionals that match molecular beams, one of them RPBE), the mean absolute error was 0.41 eV (46% of the mean size) in rev-vdW-DF2, 0.50 (55%) in r²SCAN+rVV10, 0.35 (39%) in optB88-vdW and 0.16 (18%) in RPBE. On average rev-vdW-DF2 put the 7 from the gas 0.56 eV (77%) too low, the 5 splittings on the surface 0.29 eV (31%) too low and the 3 recombinations 0.28 eV (22%) too high. In rev-vdW-DF2, 29 differences between them of over 0.2 eV (0.87 on average) were 58% off, and 86% had the right sign. So rev-vdW-DF2 missed our pass mark (0.2 eV and 25%, with differences under 50% off and 85% right in sign). RPBE met it. Trends between faces are barely tested. No measured case had a halogen, a precursor or a large ligand, or was on Mo or a silicide.", "A random 162 steps were searched again on PET-MAD alone, about three times as hard and from another seed. In rev-vdW-DF2 its top was over 0.1 eV lower (about 14% of a typical barrier) in 24, and that much higher in 11. Only 10 of the lower ones were converged saddles that lead to the products, and those were at most 0.5 eV lower.", "As a test of the program alone, VASP made r²SCAN+rVV10 single points on the same structures for 1099 steps of smaller fragments without spin. Its barriers differed from our DFT code's by a mean 0.004 eV (0.6% of their mean size), and by at most 0.03."], "outcome": "The top is a saddle that was converged on DFT's forces, with a negative curvature along its mode. DFT relaxations from its two sides gave the structures before and after it. Those could stop at 0.05 eV/Å, so either may be a shelf and no true minimum.", "top_above_the_reactants_eV": {"rev-vdW-DF2": 0.23, "r²SCAN+rVV10": 0.32, "optB88-vdW": 0.25, "RPBE": 0.19, "range": "0.13 eV, 53% of their mean size (0.09 eV without RPBE)"}, "reaction_energy_eV": {"rev-vdW-DF2": 0.24, "r²SCAN+rVV10": 0.34, "optB88-vdW": 0.27, "RPBE": 0.2, "range": "0.14 eV, 53% of their mean size (0.10 eV without RPBE)", "signs": "agree"}, "rates": {"about": "By transition-state theory, at kT/h over the highest in free energy of the top and the two sides, with no tunnelling, diffusion or count of equivalent paths. Where two fragments meet, a constant is per site, and is to be multiplied by both coverages. The adsorbate's atoms vibrate harmonically on a rigid slab, with imaginary modes and those under 50 cm⁻¹ raised to that, which understates the entropy of what is loosely bound.", "°C": [200, 300, 400], "forward": {"rev-vdW-DF2_zero_point_change_to_the_top_eV": -0.05, "rev-vdW-DF2_prefactor_over_the_top_at_300_°C_per_s": "3.6e+12", "log10_rate_constant_per_s": {"rev-vdW-DF2": [10.7, 11.0, 11.3], "r²SCAN+rVV10": [9.7, 10.2, 10.6], "optB88-vdW": [10.5, 10.8, 11.1], "RPBE": [11.0, 11.3, 11.5], "range": [1.3, 1.1, 0.9], "range_without_RPBE": [1.0, 0.8, 0.7]}}, "backward": {"rev-vdW-DF2_zero_point_change_to_the_top_eV": 0.01, "rev-vdW-DF2_prefactor_over_the_top_at_300_°C_per_s": "2.4e+12", "log10_rate_constant_per_s": {"rev-vdW-DF2": [12.5, 12.4, 12.4], "r²SCAN+rVV10": [12.5, 12.5, 12.4], "optB88-vdW": [12.5, 12.5, 12.5], "RPBE": [12.3, 12.3, 12.3], "range": [0.2, 0.2, 0.2], "range_without_RPBE": [0.0, 0.1, 0.1]}}}, "in_rev-vdW-DF2": {"apart": {"H2O*": "no bond to the slab", "F*": "F to 3 Cu", "HF*": "no bond to the slab", "OH*": "O to 3 Cu"}, "along_the_path": {"before": {"eV_against_the_top_on_the_structures_mesh": -0.45, "parting_O1–H2_Å": 1.04, "forming_H2–F4_Å": 1.46, "bonded": "O to 1 Cu; F to 1 Cu"}, "top": {"eV_against_the_top_on_the_structures_mesh": 0.0, "parting_O1–H2_Å": 2.16, "forming_H2–F4_Å": 0.94, "bonded": "O to 3 Cu"}, "after": {"eV_against_the_top_on_the_structures_mesh": -0.08, "parting_O1–H2_Å": 2.92, "forming_H2–F4_Å": 0.95, "bonded": "O to 3 Cu"}}, "at_the_top": {"bonds_to_the_slab_Å": {"O1–Cu(s)": [2.03, 2.04, 2.08]}, "own_bonds_Å": {"O1–H3": 0.98, "H2–F4": 0.94}, "bader_charge_e": -0.64, "bader_charges_e": {"O1": -1.15, "H2": 0.67, "H3": 0.57, "F4": -0.72}, "work_function_eV": {"clean": 5.02, "with_it": 5.26}, "d_band_centre_of_the_bonded_atoms_when_clean_eV": -2.44, "largest_move_of_a_slab_atom_Å": 0.11, "wavenumbers_cm-1": "290i 22 39 103 197 230 282 378 524 660 3615 3667", "structure_Å": "O1 0.00 0.00 1.37; H2 -0.78 1.76 2.33; H3 0.11 -0.18 2.32; F4 -0.81 2.15 3.19; Cu(s) 1.34 0.78 0.05; Cu(s) -1.39 0.77 0.03; Cu(s) -0.03 -1.55 0.04"}}, "notes_on_the_results": {"doubts": ["The minimum just before the top, with the reactants side by side, lies 0.22 eV below them apart, so the barrier from there is that much higher."]}, "run_times": ["a search for a fragment's poses with the learned potential PET-MAD (67 atoms): 87 s on 16 vCPUs (AMD EPYC).", "a search for a step's saddles with the learned potential PET-MAD (68 atoms): 1,262 s on 16 vCPUs (AMD EPYC).", "rev-vdW-DF2 search for a saddle and its ends in our DFT code, with the learned potential PET-MAD choosing the steps (68 atoms): 1,250 s on 16 vCPUs (Intel Xeon).", "rev-vdW-DF2 relaxation of a slab in our DFT code (64 atoms): 33 s on 16 vCPUs (AMD EPYC).", "rev-vdW-DF2 single point on a slab in our DFT code, with a search for lower electronic states, 3 runs (64 to 68 atoms): 61 to 352 s each on 16 vCPUs (AMD EPYC, Intel Xeon).", "r²SCAN+rVV10 single point on a slab in our DFT code, with a search for lower electronic states, 2 runs (64 to 68 atoms): 156 to 252 s each on 16 vCPUs (AMD EPYC).", "optB88-vdW single point on a slab in our DFT code, with a search for lower electronic states, 2 runs (64 to 68 atoms): 51 to 87 s each on 16 vCPUs (AMD EPYC).", "RPBE single point on a slab in our DFT code, with a search for lower electronic states, 2 runs (64 to 68 atoms): 42 to 65 s each on 16 vCPUs (AMD EPYC, Intel Xeon).", "searches for saddles and their ends with a learned potential, and not DFT (68 atoms): 12 s on one shared H100.", "rev-vdW-DF2 force constants of an adsorbate by finite differences in our DFT code (68 atoms): 908 s on 16 vCPUs (Intel Xeon)."]}